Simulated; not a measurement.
{"formula": "Sr2Pd2Sb3", "space_group": "Cmcm", "property": "Mössbauer parameters", "of": {"nucleus": "121Sb"}, "method": {"name": "r²SCAN+rVV10", "program": "dft", "known_error": "In our tests its isomer shifts missed 16 measured ones by 0.5 mm/s on average, and its quadrupole couplings missed 83 measured ones of various elements, three of them Sb's, by 10% in the median."}, "notes": ["The parameters are for atoms at rest. Velocities are for the γ ray of 37.13 keV. The coupling is eQVzz, for the ground level's tabulated quadrupole moment Q of −543 mb (Stone, IAEA, INDC(NDS)-0833, 2021). A site's number counts its element's sites in the structure's order.", "The isomer shift is against InSb, from the density at the nucleus by a straight line that is fitted to the measured shifts of 16 sites. In our tests that line put InSb itself at +0.47 mm/s, and not at zero. How well it ranks similar crystals hasn't been tested.", "Spin–orbit coupling is left out, which can move the gradients at and beside Sb. In our tests it moved some heavy elements' by next to nothing, and Bi's in Bi₂Se₃ by over half."], "values": {"sites": {"Sb1": {"isomer_shift_mm_per_s": 1.12, "quadrupole_coupling_mm_per_s": 0.67, "Vzz_1e21_V_per_m2": -1.52, "asymmetry": 0.53, "Vzz_axis": "along b"}, "Sb2": {"isomer_shift_mm_per_s": -0.46, "quadrupole_coupling_mm_per_s": 16.48, "Vzz_1e21_V_per_m2": -37.6, "asymmetry": 0.36, "Vzz_axis": "along a"}}, "mean_isomer_shift_mm_per_s": 0.07}, "structure": {"cell": {"a": 4.754, "b": 20.698, "c": 7.269}, "sites": [["Sr", "4c", 0, 0.0436, 0.25], ["Sr", "4c", 0, 0.8393, 0.25], ["Pd", "8f", 0, 0.2969, 0.5519], ["Sb", "4c", 0, 0.2204, 0.25], ["Sb", "8f", 0, 0.4242, 0.0461]], "relaxed_in": "r²SCAN+rVV10", "starting_structure": "a calculated one from the Alexandria database"}, "ground_state": {"method": "r²SCAN+rVV10", "program": "dft", "energy_above_hull_meV_per_atom": 73, "magnetic_order": "none"}, "notes_on_the_results": {"notes": ["By Löwdin's projections, Sb1's valence shell holds 1.52 s and 3.50 p electrons, of which the p orbital along the axis of Vzz holds 1.18 electrons, and the two across it 1.16 each on average; Sb2's valence shell holds 1.55 s and 3.50 p electrons, of which the p orbital along the axis of Vzz holds 1.41 electrons, and the two across it 1.04 each on average. These counts move charge from anions to cations, so they compare only between sites with like neighbours, and to about 0.03 electron. In our tests such counts followed large changes of a gradient, but not always those of about 10%. In a few test crystals an s electron was worth about −19 mm/s of shift, and a p electron +1."]}, "run_times": {"this_property": ["r²SCAN+rVV10 single point with electric field gradients, 2 runs (14 atoms): 24 s (288 k-points) and 30 s (560 k-points) on 16 vCPUs (Intel Xeon).", "r²SCAN+rVV10 single point (14 atoms, 288 k-points): 29 s on 16 vCPUs (Intel Xeon).", "Together these used 22 vCPU-minutes."]}}